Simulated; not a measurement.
{"formula": "Rb3BaPu2O9", "space_group": "Cm", "property": "relaxed structure and formation energy", "method": {"name": "r²SCAN", "program": "dft", "known_error": "On compounds of Pa to Cm in our tests, with or without rVV10, it missed over 50 measured formation enthalpies by 0.07 to 0.08 eV per atom and 147 volumes by 2.2% on average."}, "notes": ["A learned potential took the relaxation's first steps, and DFT finished it. No distortion of lower symmetry was looked for, except any that an order of spins or orbitals brings, so the crystal may be unstable against one.", "The values with spin–orbit coupling rest on a further run, with no atom moved and the spins started along c. All the others leave it out. With Pa to Cm we haven't tested the coupling's effect on the formation energy against measurement, and it can differ much between functionals and between programs.", "The hull is built from a list of measured and predicted phases of these elements, in the same method. Most of those were relaxed by a learned potential and then loosely by DFT, which in a few left the potential's cell as it was.", "In our tests the cohesive energies of Th to Cm missed by up to 1 eV per atom.", "The density takes Pu's mass number as 244.", "A label such as Rb1 counts that element's sites, in the structure's order.", "The formation energy is relative to bcc Rb, bcc Ba, distorted δ-Pu (not its usual form, antiferromagnetic in r²SCAN, unlike the real metal) and O₂ molecules.", "Our list of phases has no other structure of this formula, so none was compared.", "A partly filled 5f shell has several states in r²SCAN, and a calculation can end in one that is up to 0.1 eV per atom above the lowest, with another gap and another ranking of the magnetic orders. An order of the 5f electrons can distort a crystal far more here than it really does: in our tests it strained a cubic one by 3.5%.", "The moments on plutonium are the spins alone, without the orbital moment, which opposes the spin and is usually as large or larger. The real moments on plutonium, and their order, may be quite different, or they may vanish.", "Plutonium has no stable isotope, so this crystal is radioactive.", "Its gap is called direct or indirect in the zone of the magnetic cell, which is twice as large as the crystal's primitive cell and folds its bands. r²SCAN puts the filled 5f levels of plutonium too high and the empty ones too low, so the real gap may be much wider than r²SCAN's, as it was by 1.5 to 2 eV in our tests of three dioxides.", "With spin–orbit coupling a gap in r²SCAN is usually too narrow, so it needn't be nearer the real one than the gap without.", "r²SCAN can choose the wrong magnetic order, or give one to a crystal that really has none."], "caution": "Some of these results are doubtful; see the notes after them.", "values": {"formation_energy_eV_per_atom": -2.49, "energy_above_hull_meV_per_atom": 52, "cohesive_energy_eV_per_atom": 4.91, "band_gap_eV": 0.74, "gap_is_direct": false, "least_direct_gap_eV": 0.82, "density_g_per_cm3": 6.39, "volume_Å3_per_atom": 17.77, "magnetic_order": "antiferromagnetic", "kind_of_order_is_decided_in_this_method": true, "net_moment_μB_per_formula_unit": 0.0, "formation_energy_with_spin_orbit_eV_per_atom": -2.56, "band_gap_with_spin_orbit_eV": 0.57, "dimensions_of_bonding": 3, "is_polar": true, "nearest_neighbours_Å": {"Pu–O": 1.91, "Ba–O": 2.51, "Rb–O": 3.01}, "neighbours": {"Rb1": "12 O at 3.01 to 3.16 Å [RbO₁₂ cuboctahedron]", "Rb2 and Rb3": "12 O at 3.03 to 3.34 Å [distorted RbO₁₂ cuboctahedron]", "Ba": "6 O at 2.51 to 2.66 Å [BaO₆ octahedron, angles 85 to 96°]", "Pu1": "6 O (5 at 1.94 to 2.14 and 1 at 2.42 Å) [PuO₆ octahedron, uneven bonds, angles 86 to 94°]", "Pu2": "6 O at 1.91 to 2.16 Å [PuO₆ octahedron, uneven bonds]", "O1, O3, O4 and O6": "1 Pu at 1.91 to 2.01 Å, 1 Ba at 2.51 to 2.66 Å and 4 Rb at 3.01 to 3.34 Å", "O2": "2 Pu at 1.97 and 2.42 Å (174° apart) and 4 Rb (1 at 3.03, 2 at 3.14 and 1 at 3.33 Å)", "O5": "2 Pu at 2.14 and 2.16 Å (177° apart) and 4 Rb at 3.12 to 3.20 Å"}, "shortest_distances_of_other_pairs_Å": {"Rb–Pu": 3.76, "Rb–Ba": 3.83}, "lowest_mixture_of_other_formulas": [{"formula": "Rb2PuO4", "space_group": "I4/mmm", "share_of_atoms": 0.467, "formation_energy_eV_per_atom": -2.46, "structure_is_from": "the Materials Project"}, {"formula": "RbBa2PuO6", "space_group": "P2_1/c", "share_of_atoms": 0.333, "formation_energy_eV_per_atom": -2.736, "structure_is_from": "Alexandria"}, {"formula": "RbPuO4", "space_group": "P2_1/c", "share_of_atoms": 0.2, "formation_energy_eV_per_atom": -2.411, "structure_is_by_analogy": true}], "energy_above_that_mixture_meV_per_atom": 52}, "structure": {"cell": {"a": 10.908, "b": 6.254, "c": 7.815, "beta": 90.34}, "sites": [["Rb", "2a", 0, 0, 0], ["Rb", "2a", 0.3301, 0, 0.6625], ["Rb", "2a", 0.6649, 0, 0.33], ["Ba", "2a", 0.9991, 0, 0.4965], ["Pu", "2a", 0.3287, 0, 0.1501], ["Pu", "2a", 0.6662, 0, 0.8487], ["O", "2a", 0.1777, 0, 0.2957], ["O", "2a", 0.5209, 0, 0.9971], ["O", "2a", 0.8061, 0, 0.7033], ["O", "4b", 0.0902, 0.2796, 0.7046], ["O", "4b", 0.2525, 0.249, 0.9955], ["O", "4b", 0.4006, 0.22, 0.294]], "relaxed_in": "r²SCAN", "before_relaxation": {"source": "a calculated one from the Alexandria database", "space_group": "P-3m1", "cell": {"a": 6.318, "c": 7.931}, "sites": [["Rb", "1a", 0, 0, 0], ["Rb", "2d", "1/3", "2/3", 0.3277], ["Ba", "1b", 0, 0, 0.5], ["Pu", "2d", "1/3", "2/3", 0.8519], ["O", "3e", 0.5, 0, 0], ["O", "6i", 0.187, 0.813, 0.7067]]}}, "notes_on_the_results": {"notes": ["The crystal's relaxation began in space group P-3m1 with 15 atoms in the primitive cell, and didn't keep that symmetry.", "Through its 6 O, Ba shares corners with 6 Pu. Through its 6 O, each Pu shares corners with 3 Ba and 3 Pu (Pu–O–Pu 174 to 177°). That count leaves out Rb.", "The starting structure's symmetry leaves electrons in a partly filled degenerate level, so strains that split it were tried too, and led to this state.", "Spin–orbit coupling, which the search of orders leaves out, splits an f shell's levels by itself, so the real crystal may gain nothing by distorting."]}, "run_times": {"relaxation_and_ground_state": ["The learned potential PET-OMat, first guess at the structure, which DFT may not use (15 atoms): 11 s on 4 vCPUs (Intel Xeon).", "r²SCAN single point, 13 runs (15 atoms): from 12 s (100 k-points, light settings) to 2.2 min (4×4×4 k-mesh, spin-polarised, light settings) on 4 vCPUs (Intel Xeon), summing to 13 min.", "r²SCAN single point, 32 runs (spin-polarised): from 15 s (30 atoms, 50 k-points, light settings) to 5.0 min (30 atoms, 72 k-points) on 16 vCPUs (Intel Xeon), summing to 45 min.", "r²SCAN relaxation, 6 runs (spin-polarised): from 1.9 min (15 atoms, 384 k-points, 2 steps) to 9.8 min (15 atoms, 72 k-points, 22 steps) on 16 vCPUs (Intel Xeon), summing to 34 min.", "r²SCAN single point with band energies, 3 runs (30 atoms, spin-polarised): from 2.2 min (24 k-points, bands at 11 k-points) to 6.6 min (72 k-points, bands at 90 k-points) on 16 vCPUs (Intel Xeon), summing to 13 min.", "r²SCAN+SOC single point with band energies, 2 runs (30 atoms, 24 k-points): 8.7 min (bands at 11 k-points) and 98 min (with a search for the band edges over many further k-points) on 16 vCPUs (Intel Xeon).", "Together these used 54 vCPU-hours."]}}